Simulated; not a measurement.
{"formula": "CoRu4Ir", "space_group": "Amm2", "property": "plasma frequency and Fermi velocity", "method": {"name": "r²SCAN", "program": "The DFT code and BoltzTraP2 26.3.1", "known_error": "In our tests on 28 metals, its plasma frequencies missed the measured ones by 13% in the median and were mostly too high, most of all in the magnets Fe and FeSn, at 1.7 and 2.6 times the measured."}, "notes": ["BoltzTraP2 interpolated the bands from 1483 irreducible k-points. The sums over the Fermi surface are at 300 K, without spin–orbit coupling. The plasma frequency is Drude's, unscreened. All electrons are taken to have one mean free path λ, which isn't calculated. Correlations that make electrons heavier are left out.", "These are the figures of the magnetic order that is given, and can change much with that order.", "The remaining notes are on the crystal's structure and ground state.", "r²SCAN puts the magnetic metals Cr, Fe and Co too low in energy beside many of their compounds, so one that has been made can seem unstable, most of all where that element is among its competing phases.", "r²SCAN can give a metal moments that are too large, or that the real one lacks, and can choose the wrong order."], "values": {"plasma_frequency_eV": 4.88, "rms_fermi_velocity_1e5_m_per_s": 3.75, "resistivity_times_mean_free_path_1e-16_ohm_m2": 8.66, "lowest_plasma_frequency_eV": 3.2, "highest_plasma_frequency_eV": 6.26, "resistivity_times_mean_free_path_along_best_axis_1e-16_ohm_m2": 5.88, "resistivity_times_mean_free_path_along_worst_axis_1e-16_ohm_m2": 19.4}, "structure": {"cell": {"a": 4.233, "b": 2.699, "c": 13.893}, "sites": [["Co", "2a", 0, 0, 0], ["Ru", "2a", 0, 0, 0.3354], ["Ru", "2a", 0, 0, 0.6641], ["Ru", "2b", 0.5, 0, 0.1074], ["Ru", "2b", 0.5, 0, 0.4485], ["Ir", "2b", 0.5, 0, 0.7786]], "relaxed_in": "r²SCAN", "starting_structure": "a calculated one from the Alexandria database"}, "ground_state": {"method": "r²SCAN", "program": "dft", "energy_above_hull_meV_per_atom": 87, "magnetic_order": "antiferromagnetic"}, "notes_on_the_results": {"notes": ["The plasma frequency is 6.26 eV along b, 4.69 along a and 3.20 along c, with a root mean square of 4.88. On their own k-mesh, these sums have 0.85 states per eV and atom at the Fermi level.", "The resistivity times λ is 5.88 × 10⁻¹⁶ Ω m² along b, 8.01 along a and 19.4 along c, with a harmonic mean of 8.66."]}, "run_times": {"this_property": ["r²SCAN single point with band energies, 11 runs (12 atoms, 540 k-points, spin-polarised): from 39 s (bands at 289 k-points) to 3.7 min (bands at 371 k-points) on 16 vCPUs, summing to 16 min.", "BoltzTraP2, band interpolation and Boltzmann transport, 4 runs (12 atoms, 32 bands): from 7 s (98 irreducible k-points) to 27 s (1,483 irreducible k-points) on 4 vCPUs (AMD EPYC), summing to 52 s.", "Together these used 4.4 vCPU-hours."]}}